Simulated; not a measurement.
{"formula": "C14H8O2N2Br2", "space_group": "P-1", "property": "electric field gradients and quadrupole couplings", "method": {"name": "r²SCAN+rVV10", "program": "dft", "known_error": "In our tests on 74 crystals, 83 quadrupole couplings of various elements lay typically 10% from the measured ones, and within 25% four times in five, though small ones can be far off."}, "notes": ["The gradients are for atoms at rest. Vzz is the tensor's principal value of largest size. A coupling is the size of eQVzz/h, for the isotope's tabulated quadrupole moment Q (Stone, IAEA, INDC(NDS)-0833, 2021). A site's number counts its element's sites in the structure's order.", "Our tests had no ²H, and no ¹⁴N in a molecule. Where water or a CH₃, NH₃ or NH₄ group turns, a measured coupling is an average, and can be far smaller."], "caution": "Some of these results are doubtful; see the notes after them.", "structure": {"cell": {"a": 4.344, "b": 6.149, "c": 11.777, "alpha": 94.51, "beta": 99.5, "gamma": 102.32}, "sites": [["C", "2i", 0.0363, 0.0188, 0.3198], ["C", "2i", 0.0346, 0.9402, 0.8837], ["C", "2i", 0.0722, 0.8726, 0.7728], ["C", "2i", 0.1195, 0.8846, 0.0958], ["C", "2i", 0.164, 0.8218, 0.9792], ["C", "2i", 0.1811, 0.8447, 0.3007], ["C", "2i", 0.2354, 0.7723, 0.1899], ["H", "2i", 0.0042, 0.0699, 0.4064], ["H", "2i", 0.1892, 0.7365, 0.7595], ["H", "2i", 0.4284, 0.5611, 0.0964], ["H", "2i", 0.4571, 0.5297, 0.244], ["O", "2i", 0.3105, 0.6761, 0.9569], ["N", "2i", 0.3898, 0.6091, 0.176], ["Br", "2i", 0.315, 0.6935, 0.4283]], "relaxed_in": "r²SCAN+rVV10", "starting_structure": "a measured one from the Crystallography Open Database"}, "values": {"sites": {"C1": {"Vzz_1e21_V_per_m2": 3.02, "asymmetry": 0.19}, "C2": {"Vzz_1e21_V_per_m2": 2.7, "asymmetry": 0.33}, "C3": {"Vzz_1e21_V_per_m2": 2.44, "asymmetry": 0.12}, "C4": {"Vzz_1e21_V_per_m2": 1.01, "asymmetry": 0.95}, "C5": {"Vzz_1e21_V_per_m2": 4.09, "asymmetry": 0.27}, "C6": {"Vzz_1e21_V_per_m2": 3.55, "asymmetry": 0.64}, "C7": {"Vzz_1e21_V_per_m2": 2.57, "asymmetry": 0.62}, "H1": {"Vzz_1e21_V_per_m2": 2.86, "asymmetry": 0.06, "isotope": "2H", "quadrupole_coupling_size_MHz": 0.198, "highest_NQR_line_MHz": 0.152}, "H2": {"Vzz_1e21_V_per_m2": 2.95, "asymmetry": 0.05, "isotope": "2H", "quadrupole_coupling_size_MHz": 0.204, "highest_NQR_line_MHz": 0.155}, "H3": {"Vzz_1e21_V_per_m2": 3.37, "asymmetry": 0.13, "isotope": "2H", "quadrupole_coupling_size_MHz": 0.233, "highest_NQR_line_MHz": 0.183}, "H4": {"Vzz_1e21_V_per_m2": 3.8, "asymmetry": 0.17, "isotope": "2H", "quadrupole_coupling_size_MHz": 0.263, "highest_NQR_line_MHz": 0.208}, "O": {"Vzz_1e21_V_per_m2": -17.1, "asymmetry": 0.03, "isotope": "17O", "quadrupole_coupling_size_MHz": 10.6, "highest_NQR_line_MHz": 3.18}, "N": {"Vzz_1e21_V_per_m2": -7.06, "asymmetry": 0.47, "isotope": "14N", "quadrupole_coupling_size_MHz": 3.49, "highest_NQR_line_MHz": 3.03}, "Br": {"Vzz_1e21_V_per_m2": 71.6, "asymmetry": 0.07, "Vzz_axis": "towards a neighbouring C", "isotope": "79Br", "quadrupole_coupling_size_MHz": 534, "highest_NQR_line_MHz": 267}}}, "ground_state": {"method": "r²SCAN+rVV10", "program": "dft", "energy_above_hull_meV_per_atom": 276, "magnetic_order": "none"}, "notes_on_the_results": {"notes": ["By Löwdin's projections, Br's p orbital along the axis of Vzz holds 1.22 electrons, and the two across it 1.93 each on average. These counts move charge from anions to cations, so they compare only between sites with like neighbours, and to about 0.03 electron. In our tests such counts followed large changes of a gradient, but not always those of about 10%.", "Where the asymmetry is near 1, Vzz's sign and axis say little.", "The remaining notes are on the crystal's structure and ground state.", "In our tests on crystals of molecules, so narrow a gap in r²SCAN+rVV10 was typically 25 to 40% narrower than HSE06's, which may itself be too narrow."]}, "run_times": {"this_property": ["r²SCAN+rVV10 single point with electric field gradients (28 atoms, 144 k-points): 8 s on 16 vCPUs (AMD EPYC).", "r²SCAN+rVV10 single point (28 atoms, 144 k-points): 11 s on 16 vCPUs (AMD EPYC).", "Together these used 5.1 vCPU-minutes."]}}